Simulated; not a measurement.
{"formula": "C8H5BrO4", "space_group": "P-1", "property": "relaxed structure and formation energy", "method": {"name": "r²SCAN+rVV10", "program": "dft", "known_error": "On molecular and organic crystals with hydrogen in our tests, none with a Hubbard U, it put 14 formation energies 0.1 eV per atom below their measured enthalpies, and made volumes 5% too small, on average. Its competing phases and elements may have used any of our builds. Put on one zero, their energies agreed within 0.13 meV per atom in nine of ten, but about one magnetic run in fifty ended in another state."}, "notes": ["The hull is built from a list of measured and predicted phases of these elements, in the same method. Most of those were relaxed by a learned potential and then loosely by DFT, which in a few left the potential's cell as it was.", "The formation energy leaves out zero-point energy, which matters with so much hydrogen.", "The cohesive energy is relative to free atoms, and not to free molecules.", "An organic compound can lie far above the hull and still keep, since its bonds change only over high barriers.", "The groups are judged by their atoms' distances, and leave out bonds to metals.", "A label such as C1 counts that element's sites, in the structure's order.", "The formation energy is relative to graphite, H₂ molecules, O₂ molecules and solid Br₂.", "Our list of phases has no other structure of this formula, so none was compared.", "In a crystal of molecules, the gap in r²SCAN+rVV10 was typically 35 to 45% narrower than by G₀W₀ in our tests."], "values": {"formation_energy_eV_per_atom": -0.444, "energy_above_hull_meV_per_atom": 200, "cohesive_energy_eV_per_atom": 5.24, "band_gap_eV": 3.27, "gap_is_direct": false, "least_direct_gap_eV": 3.33, "density_g_per_cm3": 2.14, "volume_Å3_per_atom": 10.56, "magnetic_order": "none", "covalent_groups_of_non_metals_per_formula_unit": {"C8H5BrO4": 1}, "dimensions_of_bonding": 0, "is_polar": false, "nearest_neighbours_Å": {"H–O": 1.01, "C–H": 1.08, "C–O": 1.23, "C–C": 1.38, "C–Br": 1.89}, "neighbours": {"C1 and C8": "2 O at 1.23 to 1.32 Å (123° apart) and 1 C at 1.49 Å", "C2 and C4": "3 C at 1.40 to 1.49 Å", "C3, C6 and C7": "1 H at 1.08 Å and 2 C at 1.38 to 1.40 Å (C–C–C 119 to 121°)", "C5": "2 C at 1.40 Å (120° apart) and 1 Br at 1.89 Å", "H1, H4 and H5": "1 C at 1.08 Å", "H2 and H3": "1 O at 1.01 to 1.02 Å, facing 1 O at 1.55 to 1.61 Å (O–H···O 176°)", "O1 and O3": "1 H at 1.01 to 1.02 Å and 1 C at 1.32 Å", "O2 and O4": "1 C at 1.23 Å", "Br": "1 C at 1.89 Å"}, "lowest_mixture_of_other_formulas": [{"formula": "C", "share_of_atoms": 0.389}, {"formula": "(H3O)Br·2H2O", "space_group": "Cc", "share_of_atoms": 0.306, "formation_energy_eV_per_atom": -0.978, "structure_is_from": "the Materials Project"}, {"formula": "CO2", "space_group": "Pa-3", "share_of_atoms": 0.167, "formation_energy_eV_per_atom": -1.384, "structure_is_from": "the Materials Project"}, {"formula": "(H3O)Br", "space_group": "R3m", "share_of_atoms": 0.139, "formation_energy_eV_per_atom": -0.827, "structure_is_from": "the Materials Project"}], "energy_above_that_mixture_meV_per_atom": 200}, "measured": ["Measured at 150 K: a = 4.816 Å, b = 7.373 Å, c = 12.123 Å, α = 81.00°, β = 78.90° and γ = 72.83° (Li et al., Zeitschrift für Kristallographie - New Crystal Structures, 2019; COD 8105009). The relaxed volume is 5.3% smaller. In the measured cell, the relaxed fractional coordinates put every atom but H within 0.08 Å of its measured place, and every H within 0.22 Å. A measured place of H is often rough, above all where it was found with X-rays, which hardly see H and put it too near the atom that it is bonded to.", "Measured: volume 11.15 Å³/atom (150 K, diffraction)."], "structure": {"cell": {"a": 4.721, "b": 7.284, "c": 11.918, "alpha": 79.39, "beta": 77.13, "gamma": 73.68}, "sites": [["C", "2i", 0.0394, 0.3138, 0.4], ["C", "2i", 0.0587, 0.154, 0.3348], ["C", "2i", 0.0763, 0.8282, 0.2397], ["C", "2i", 0.0975, 0.9922, 0.801], ["C", "2i", 0.0985, 0.8273, 0.7555], ["C", "2i", 0.2332, 0.9724, 0.3718], ["C", "2i", 0.2456, 0.8104, 0.3239], ["C", "2i", 0.2759, 0.9898, 0.8898], ["H", "2i", 0.0757, 0.7024, 0.2036], ["H", "2i", 0.2345, 0.3919, 0.5], ["H", "2i", 0.3226, 0.1421, 0.9967], ["H", "2i", 0.358, 0.9599, 0.4399], ["H", "2i", 0.3853, 0.6714, 0.3522], ["O", "2i", 0.1882, 0.1484, 0.9395], ["O", "2i", 0.1805, 0.5481, 0.5872], ["O", "2i", 0.2737, 0.2879, 0.4491], ["O", "2i", 0.4888, 0.856, 0.9126], ["Br", "2i", 0.2632, 0.5787, 0.8278]], "relaxed_in": "r²SCAN+rVV10", "before_relaxation": {"source": "a measured one from the Crystallography Open Database", "space_group": "P-1", "cell": {"a": 4.816, "b": 7.373, "c": 12.123, "alpha": 81, "beta": 78.9, "gamma": 72.83}, "sites": [["C", "2i", 0.0358, 0.3117, 0.4001], ["C", "2i", 0.0564, 0.1496, 0.3359], ["C", "2i", 0.0735, 0.826, 0.2407], ["C", "2i", 0.0975, 0.9959, 0.7996], ["C", "2i", 0.0992, 0.832, 0.7537], ["C", "2i", 0.2283, 0.9704, 0.3726], ["C", "2i", 0.2403, 0.8089, 0.3246], ["C", "2i", 0.2764, 0.9919, 0.8884], ["H", "2i", 0.075, 0.7148, 0.21], ["H", "2i", 0.249, 0.377, 0.4849], ["H", "2i", 0.292, 0.1424, 0.9876], ["H", "2i", 0.339, 0.9586, 0.4315], ["H", "2i", 0.3619, 0.6879, 0.3491], ["O", "2i", 0.1806, 0.1476, 0.941], ["O", "2i", 0.1813, 0.5537, 0.5851], ["O", "2i", 0.274, 0.2868, 0.4461], ["O", "2i", 0.4923, 0.8629, 0.9076], ["Br", "2i", 0.268, 0.5861, 0.823]]}}, "notes_on_the_results": {"notes": ["DFT reaches this structure both by itself and after a learned potential has taken the relaxation's first steps. No distortion of lower symmetry was looked for, except any that an order of spins or orbitals brings, so the crystal may be unstable against one.", "Its volume ends 5% smaller than in the measured structure from which it began. The calculation leaves out thermal and zero-point expansion.", "The strongest bonds, judged by their lengths, form separate C₈H₅O₄Br groups, and the shortest contact between those is H–O at 1.55 Å. Between atoms other than H it is O–O at 2.57 Å.", "No moments survive from a start with parallel spins.", "The band gap is indirect, from a point near k = (0.46, 0.39, 0.25) to the zone-boundary point k = (0.5, 0, 0.5). The least direct gap lies at a point near k = (0.04, 0.02, 0.28). Here k is in the reciprocal axes of the conventional cell."]}, "run_times": {"relaxation_and_ground_state": ["The learned potential PET-MAD, first guess at the structure, which DFT may not use (36 atoms): 17 s on 4 vCPUs (Intel Xeon).", "r²SCAN+rVV10 single point, 2 runs (36 atoms, 24 k-points, spin-polarised): 10 s each on 16 vCPUs (AMD EPYC).", "r²SCAN+rVV10 relaxation, 4 runs (36 atoms): from 8 s (24 k-points, 2 steps) to 21 s (24 k-points, 12 steps) on 16 vCPUs (AMD EPYC), summing to 60 s.", "r²SCAN+rVV10 single point with band energies, 3 runs (36 atoms, 24 k-points): from 5 s (bands at 15 k-points) to 16 s (bands at 90 k-points) on 16 vCPUs (AMD EPYC), summing to 35 s.", "Together these used 32 vCPU-minutes."]}}